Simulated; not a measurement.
{"formula": "CsYZnSe3", "space_group": "Cmcm", "property": "relaxed structure and ground state", "method": {"name": "PBE0", "program": "dft", "in_general": "The crystal is relaxed with density functional theory in a plane-wave PAW code, using PBE0, a hybrid functional with a quarter of exact exchange, with spin. DFT starts from a learned potential's guess (PET-MAD or PET-OMat) where that lies near the starting structure, and from the starting structure too where the guess goes far. A few collinear magnetic orders are tried wherever a moment survives, and the relaxation keeps the starting symmetry unless such an order lowers it. All this is at 0 K, for perfectly ordered crystals, without zero-point energy, spin–orbit coupling, a Hubbard U or long-range dispersion forces. Here r²SCAN relaxes each crystal first and searches its magnetic orders. PBE0 then relaxes it again on a coarser k-mesh, and its energy is corrected to the usual mesh by the change that r²SCAN shows between the two. In HSE06, where we tested it, that leaves an error of about 2 meV per atom in an insulator, and up to 20 in a metal. Where both functionals give a crystal no moments and a gap of over 0.15 eV, and r²SCAN shows that the coarser mesh displaces its structure, that is corrected in the same way."}, "values": {"volume_Å3_per_atom": 30.8, "density_g_per_cm3": 4.71, "formation_energy_eV_per_atom": -1.635, "band_gap_eV": 3.8, "least_direct_gap_eV": 3.8, "magnetic_order": "none"}, "structure": {"cell": {"a": 4.165, "b": 16.147, "c": 10.991}, "sites": [["Cs", "4c", 0, 0.2566, 0.25], ["Y", "4a", 0, 0, 0], ["Zn", "4c", 0, 0.5373, 0.25], ["Se", "4c", 0, 0.9449, 0.25], ["Se", "8f", 0, 0.3848, 0.5601]], "relaxed_in": "PBE0", "starting_structure": "a measured one from the Crystallography Open Database", "before_relaxation": {"space_group": "Cmcm", "cell": {"a": 4.141, "b": 15.814, "c": 10.928}, "sites": [["Cs", "4c", 0, 0.259, 0.25], ["Y", "4a", 0, 0, 0], ["Zn", "4c", 0, 0.5406, 0.25], ["Se", "4c", 0, 0.9456, 0.25], ["Se", "8f", 0, 0.3813, 0.5578]]}}, "measured": ["Measured at 153 K: a = 4.141 Å, b = 15.814 Å and c = 10.928 Å (Mitchell et al., Inorganic Chemistry, 2002; COD 4317677). The relaxed volume is 3.3% larger. In the measured cell, the relaxed fractional coordinates put every atom within 0.07 Å of its measured place."], "notes_on_the_results": {"notes": ["Relaxed CsYZnSe₃: space group Cmcm, 12 atoms in the primitive cell, 30.80 Å³ per atom, 4.71 g/cm³", "Neighbours: Cs has 8 Se (2 at 3.68, 4 at 3.73 and 2 at 3.99 Å). Y has 6 Se (4 at 2.87 and 2 at 2.89 Å) [YSe₆ octahedron, angles 87 to 93°]. Zn has 4 Se (2 at 2.44 and 2 at 2.56 Å) [ZnSe₄ tetrahedron, angles 107 to 118°]. Se1 has 2 Zn at 2.56 Å (109° apart), 2 Y at 2.89 Å and 2 Cs at 3.68 Å. Se2 has 1 Zn at 2.44 Å, 2 Y at 2.87 Å and 3 Cs (2 at 3.73 and 1 at 3.99 Å). The shortest Y–Zn distance is 3.50 Å.", "Formation energy: −1.635 eV per atom, from bcc Cs (space group Im-3m), hcp Y (space group P6_3/mmc, ferromagnetic in the lowest state that our search found in PBE0, unlike the real metal), hcp Zn (space group P6_3/mmc) and trigonal Se (space group P3_121).", "Magnetism: no moments.", "r²SCAN had relaxed the crystal to 30.54 Å³ per atom.", "Band gap (PBE0): 3.80 eV, direct, at Γ. On this structure r²SCAN's gap is 2.65 eV, and direct."]}, "run_times": {"this_calculation": ["r²SCAN single point, 4 runs (12 atoms): from 5 s (20 k-points) to 20 s (120 k-points) on 4 vCPUs, summing to 51 s.", "r²SCAN relaxation (12 atoms, 48 k-points, 4 steps): 10 s on 4 vCPUs (AMD EPYC).", "PBE0 relaxation (12 atoms, 20 k-points, 5 steps): 50 s on 16 vCPUs (AMD EPYC).", "r²SCAN single point with band energies (12 atoms, 48 k-points, bands at 49 k-points): 6 s on 16 vCPUs (AMD EPYC).", "r²SCAN single point with band energies (12 atoms, 48 k-points, bands at 8 k-points): 8 s on 4 vCPUs (AMD EPYC).", "PBE0 single point with band energies (12 atoms, 48 k-points, bands at 1 k-point): 41 s on 16 vCPUs (AMD EPYC).", "Together these used 30 vCPU-minutes."]}}